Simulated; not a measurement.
{"formula": "CuPdSe4", "space_group": "P2/c", "property": "relaxed structure and formation energy", "method": {"name": "r²SCAN", "program": "dft", "known_error": "On compounds other than oxides and halides in our tests, it missed measured formation enthalpies by 0.06 eV per atom and volumes by 1.6% on average. Its competing phases and elements may have used any of our builds. Put on one zero, their energies agreed within 0.13 meV per atom in nine of ten, but about one magnetic run in fifty ended in another state."}, "notes": ["The hull is built from a list of measured and predicted phases of these elements, in the same method. Most of those were relaxed by a learned potential and then loosely by DFT, which in a few left the potential's cell as it was.", "In our tests the cohesive energies of 22 transition metals missed by 0.4 eV per atom on average, and a compound carries its elements' errors in proportion.", "The states at the Fermi level are averaged over about 0.1 eV.", "A label such as Se1 counts that element's sites, in the structure's order.", "The formation energy is relative to fcc Cu, fcc Pd (ferromagnetic in r²SCAN, unlike the real metal; the moments lower that metal by about 10 meV per Pd atom) and trigonal Se.", "Our list of phases has no other structure of this formula, so none was compared."], "values": {"formation_energy_eV_per_atom": -0.18, "energy_above_hull_meV_per_atom": 50, "cohesive_energy_eV_per_atom": 3.2, "band_gap_eV": 0.0, "states_at_fermi_level_per_eV_per_atom": 0.66, "unenhanced_sommerfeld_coefficient_mJ_per_K2_per_mol_of_atoms": 1.55, "density_g_per_cm3": 6.55, "volume_Å3_per_atom": 20.53, "magnetic_order": "none", "dimensions_of_bonding": 3, "is_polar": false, "nearest_neighbours_Å": {"Cu–Se": 2.4, "Se–Se": 2.44, "Pd–Se": 2.46}, "neighbours": {"Cu": "6 Se (2 at 2.40, 2 at 2.53 and 2 at 2.87 Å) [CuSe₆ octahedron, uneven bonds, angles 77 to 103°]", "Pd": "6 Se (2 at 2.46, 2 at 2.47 and 2 at 3.03 Å) [PdSe₄ square, angles 85 to 95°]", "Se1": "1 Se at 2.44 Å, 1 Pd at 2.46 Å and 2 Cu at 2.53 and 2.87 Å", "Se2": "1 Cu at 2.40 Å, 1 Se at 2.44 Å and 2 Pd at 2.47 and 3.03 Å"}, "shortest_distances_of_other_pairs_Å": {"Cu–Pd": 3.83}, "lowest_mixture_of_other_formulas": [{"formula": "PdSe2", "space_group": "Pbca", "share_of_atoms": 0.5, "formation_energy_eV_per_atom": -0.325, "structure_is_from": "the Materials Project"}, {"formula": "CuSe", "space_group": "P-3m1", "share_of_atoms": 0.333, "formation_energy_eV_per_atom": -0.203, "structure_is_from": "our own calculations"}, {"formula": "Se", "share_of_atoms": 0.167}], "energy_above_that_mixture_meV_per_atom": 50}, "structure": {"cell": {"a": 7.941, "b": 4.016, "c": 9.182, "beta": 122.71}, "sites": [["Cu", "2e", 0, 0.0332, 0.25], ["Pd", "2b", 0.5, 0.5, 0], ["Se", "4g", 0.1981, 0.4101, 0.7107], ["Se", "4g", 0.2915, 0.0958, 0.5368]], "relaxed_in": "r²SCAN", "before_relaxation": {"source": "a calculated one from the Alexandria database", "space_group": "P2/c", "cell": {"a": 7.997, "b": 3.989, "c": 9.247, "beta": 122.74}, "sites": [["Cu", "2e", 0, 0.0321, 0.25], ["Pd", "2b", 0.5, 0.5, 0], ["Se", "4g", 0.1961, 0.4202, 0.7097], ["Se", "4g", 0.2946, 0.0833, 0.5377]]}}, "notes_on_the_results": {"notes": ["DFT reaches this structure both by itself and after a learned potential has taken the relaxation's first steps. No distortion of lower symmetry was looked for, except any that an order of spins or orbitals brings, so the crystal may be unstable against one.", "Through its 6 Se, Cu shares edges with 2 Cu and 4 Pd. Through its 6 Se, Pd shares edges with 4 Cu and 2 Pd.", "No lower state came from starting with parallel or opposed spins."]}, "run_times": {"relaxation_and_ground_state": ["The learned potential PET-MAD, first guess at the structure, which DFT may not use (12 atoms): 11 s on 4 vCPUs (AMD EPYC).", "r²SCAN single point, 11 runs: from 24 s (12 atoms, 40 k-points, spin-polarised) to 2.9 min (24 atoms, 72 k-points, spin-polarised, light settings) on 4 vCPUs, summing to 11 min.", "r²SCAN single point, 2 runs (spin-polarised, light settings): 15 s (12 atoms, 144 k-points) and 22 s (24 atoms, 72 k-points) on 16 vCPUs (AMD EPYC).", "r²SCAN relaxation, 2 runs (12 atoms): 28 s (72 k-points, 4 steps) and 46 s (144 k-points, 8 steps) on 4 vCPUs.", "r²SCAN single point with band energies (12 atoms, 180 k-points, bands at 261 k-points): 1.7 min on 4 vCPUs (Intel Xeon Platinum 8488C).", "Together these used 67 vCPU-minutes."]}}